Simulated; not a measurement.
{"formula": "AgAuSe4", "space_group": "P2_1/m", "property": "Mössbauer parameters", "of": {"nucleus": "197Au"}, "method": {"name": "r²SCAN+rVV10", "program": "dft", "known_error": "Those of linear gold(I) were 11 to 38% too small, and those of square-planar gold(III) up to 1.9 mm/s off, most of all where the measured one is near zero."}, "notes": ["Spin–orbit coupling is left out, which can move the gradients at and beside Au. In our tests it moved some heavy elements' by next to nothing, and Bi's in Bi₂Se₃ by over half.", "The remaining notes are on the crystal's structure and ground state.", "The ground state's two gaps alone don't show whether spin–orbit coupling has inverted the bands.", "r²SCAN+rVV10 puts Cu's and Ag's filled d levels too high, so such a compound's gap is typically 0.6 to 1.1 eV too narrow, and can close."], "values": {"sites": {"Au": {"isomer_shift_mm_per_s": null, "quadrupole_splitting_mm_per_s": 2.35, "Vzz_1e21_V_per_m2": 22.1, "asymmetry": 0.1, "Vzz_axis": "at 90° to its shortest bond (to Se)"}}}, "structure": {"cell": {"a": 4.312, "b": 7.682, "c": 8.458, "beta": 93.61}, "sites": [["Ag", "2e", 0.4818, 0.25, 0.6525], ["Au", "2a", 0, 0, 0], ["Se", "2e", 0.3473, 0.25, 0.9485], ["Se", "2e", 0.403, 0.25, 0.3466], ["Se", "4f", 0.0609, 0.007, 0.2954]], "relaxed_in": "r²SCAN+rVV10", "starting_structure": "a calculated one, made by putting other elements into a structure from the Materials Project or the Crystallography Open Database and relaxing it with the learned potential PET-OMat"}, "ground_state": {"method": "r²SCAN+rVV10", "program": "dft", "energy_above_hull_meV_per_atom": 0, "magnetic_order": "none"}, "notes_on_the_results": {"notes": ["The parameters are for atoms at rest. Velocities are for the γ ray of 77.3 keV. The splitting has the sign of eQVzz, for the ground level's tabulated quadrupole moment Q of +547 mb (Stone, IAEA, INDC(NDS)-0833, 2021).", "At Au the isomer shift comes out as +1.85 mm/s.", "By Löwdin's projections in the DFT code, Au's d orbitals hold 9.46 electrons, and dxy + dx²−y² − (dxz + dyz)/2 − dz² is −0.36, with z along the axis of Vzz. These counts move charge from anions to cations, so they compare only between sites with like neighbours, and to about 0.03 electron. A positive imbalance makes Vzz more positive, but uneven p orbitals, which aren't counted, often outweigh it.", "The isomer shift is against a source in Pt, from the density at the nucleus by a straight line that is fitted to the measured shifts of 12 sites. It misses those by nearly a fifth of their range, so the shift isn't given as a value."]}, "run_times": {"this_property": ["r²SCAN+rVV10 single point with electric field gradients (12 atoms, 728 k-points): 66 s on 16 vCPUs (Intel Xeon).", "r²SCAN+rVV10 single point with electric field gradients on a coarser k-mesh as a check (12 atoms, 330 k-points): 75 s on 4 vCPUs (Intel Xeon).", "r²SCAN+rVV10 single point (12 atoms, 330 k-points): 28 s on 16 vCPUs (AMD EPYC).", "Together these used 30 vCPU-minutes."]}}